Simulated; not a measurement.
{"formula": "LiCe2HfS5", "space_group": "Cmc2_1", "property": "electric field gradients and quadrupole couplings", "method": {"name": "r²SCAN", "program": "dft", "known_error": "In our tests on 74 crystals, none a known magnet or with a U, 83 quadrupole couplings lay typically 10% from the measured ones, but small ones can be far off, and in four salts with nearly degenerate d orbitals Fe's Mössbauer splittings were mostly 1.6 to 3 times too large."}, "notes": ["The gradients are for atoms at rest. Vzz is the tensor's principal value of largest size. A coupling is the size of eQVzz/h, for the isotope's tabulated quadrupole moment Q (Stone, IAEA, INDC(NDS)-0833, 2021). A site's number counts its element's sites in the structure's order.", "Spin–orbit coupling is left out, which can move the gradients at and beside Ce and Hf. In our tests it moved some heavy elements' by next to nothing, and Bi's in Bi₂Se₃ by over half.", "The gradients are those of the magnetic state, whose order, uneven filling of the orbitals or slight distortion can give a site a gradient or an asymmetry that the structure's symmetry forbids. Where it makes a site's atoms differ, the largest is given. An NQR line leaves out the hyperfine field of that order, which would split it.", "The remaining notes are on the crystal's structure and ground state.", "r²SCAN leaves the 4f electron of trivalent Ce at the Fermi level, which can make an insulator a metal. A partly filled 4f shell has several states in r²SCAN, and a calculation can end in one that is up to 0.1 eV per atom above the lowest.", "r²SCAN can give a metal moments that are too large, or that the real one lacks, and can choose the wrong order."], "caution": "Some of these results are doubtful; see the notes after them.", "structure": {"cell": {"a": 3.902, "b": 16.454, "c": 11.75}, "sites": [["Li", "4a", 0, 0.0456, 0], ["Ce", "4a", 0, 0.3697, 0.1518], ["Ce", "4a", 0, 0.3912, 0.7668], ["Hf", "4a", 0, 0.3017, 0.4428], ["S", "4a", 0, 0.0045, 0.6814], ["S", "4a", 0, 0.1446, 0.4536], ["S", "4a", 0, 0.1904, 0.0912], ["S", "4a", 0, 0.2146, 0.7953], ["S", "4a", 0, 0.4462, 0.4]], "relaxed_in": "r²SCAN", "starting_structure": "a calculated one from the Alexandria database"}, "values": {"sites": {"Li": {"Vzz_1e21_V_per_m2": 0.2, "asymmetry": 0.14, "Vzz_axis": "at 85° to its shortest bond (to S)", "isotope": "7Li", "quadrupole_coupling_size_MHz": 0.191, "highest_NQR_line_MHz": 0.096}, "Ce1": {"Vzz_1e21_V_per_m2": null}, "Ce2": {"Vzz_1e21_V_per_m2": null}, "Hf": {"Vzz_1e21_V_per_m2": -14.1, "asymmetry": 0.09, "isotope": "177Hf", "quadrupole_coupling_size_MHz": 1147, "highest_NQR_line_MHz": 246}, "S1": {"Vzz_1e21_V_per_m2": -3.48, "asymmetry": 0.16, "isotope": "33S", "quadrupole_coupling_size_MHz": 5.85, "highest_NQR_line_MHz": 2.93}, "S2": {"Vzz_1e21_V_per_m2": 1.73, "asymmetry": 0.6, "isotope": "33S", "quadrupole_coupling_size_MHz": 2.9, "highest_NQR_line_MHz": 1.53}, "S3": {"Vzz_1e21_V_per_m2": -2.11, "asymmetry": 0.85, "isotope": "33S", "quadrupole_coupling_size_MHz": 3.55, "highest_NQR_line_MHz": 1.97}, "S4": {"Vzz_1e21_V_per_m2": -3.69, "asymmetry": 0.73, "isotope": "33S", "quadrupole_coupling_size_MHz": 6.19, "highest_NQR_line_MHz": 3.36}, "S5": {"Vzz_1e21_V_per_m2": -3.5, "asymmetry": 0.66, "isotope": "33S", "quadrupole_coupling_size_MHz": 5.88, "highest_NQR_line_MHz": 3.15}}}, "ground_state": {"method": "r²SCAN", "program": "dft", "energy_above_hull_meV_per_atom": 43, "magnetic_order": "ferromagnetic", "kind_of_order_is_decided_in_this_method": false}, "notes_on_the_results": {"notes": ["In 10²¹ V/m², Vzz comes out as +4.97 (asymmetry 0.49) at Ce1 and +8.25 (asymmetry 0.87) at Ce2. That isn't given as a value, since the f shell may be partly filled, and this calculation can't be relied on for which of its orbitals are filled.", "Among the atoms of Li, Vzz lies along 2 different directions.", "At Hf, S1, S2, S3, S4 and S5, a coarser mesh of k-points may change the gradient by up to a quarter, or by 0.04 × 10²¹ V/m² where it is small.", "Where the asymmetry is near 1, Vzz's sign and axis say little.", "The remaining notes are on the crystal's structure and ground state.", "The magnetic order is undecided, since the lowest states are too close to rank with confidence."]}, "run_times": {"this_property": ["r²SCAN single point with electric field gradients, with its SCF unconverged, 3 runs (36 atoms, spin-polarised): from 16 min (72 k-points) to 43 min (144 k-points) on 16 vCPUs (Intel Xeon), summing to 96 min.", "r²SCAN single point with electric field gradients, 2 runs (36 atoms, spin-polarised): 26 min (72 k-points) and 31 min (144 k-points) on 32 vCPUs.", "Together these used 56 vCPU-hours."]}}